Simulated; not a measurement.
{"formula": "Y5Ge2Bi2", "space_group": "Cmce", "property": "electric field gradients and quadrupole couplings", "method": {"name": "r²SCAN+rVV10", "program": "dft", "known_error": "In our tests on 74 crystals, 83 quadrupole couplings of various elements lay typically 10% from the measured ones, and within 25% four times in five, though small ones can be far off."}, "notes": ["The gradients are for atoms at rest. Vzz is the tensor's principal value of largest size. A coupling is the size of eQVzz/h, for the isotope's tabulated quadrupole moment Q (Stone, IAEA, INDC(NDS)-0833, 2021, and for Bi arXiv:2503.19488). A site's number counts its element's sites in the structure's order. The gradients are calculated with harder PAW data than usual, which can change the gradients at elements other than Bi by about a tenth.", "Spin–orbit coupling is left out, which can move the gradients at and beside Bi. In our tests it moved some heavy elements' by next to nothing, and Bi's in Bi₂Se₃ by over half."], "caution": "Some of these results are doubtful; see the notes after them.", "values": {"sites": {"Y1": {"Vzz_1e21_V_per_m2": 4.45, "asymmetry": 0.05}, "Y2": {"Vzz_1e21_V_per_m2": -3.54, "asymmetry": 0.35}, "Ge": {"Vzz_1e21_V_per_m2": 4.1, "asymmetry": 0.15, "isotope": "73Ge", "quadrupole_coupling_size_MHz": 19.4, "highest_NQR_line_MHz": 3.23}, "Bi": {"Vzz_1e21_V_per_m2": -10.5, "asymmetry": 0.77, "Vzz_axis": "along a (towards a neighbouring Y)", "isotope": "209Bi", "quadrupole_coupling_size_MHz": 107, "highest_NQR_line_MHz": 17.0}}}, "structure": {"cell": {"a": 15.25, "b": 7.982, "c": 7.998}, "sites": [["Y", "4a", 0, 0, 0], ["Y", "16g", 0.1238, 0.1604, 0.3396], ["Ge", "8f", 0, 0.1439, 0.6424], ["Bi", "8d", 0.2054, 0, 0]], "relaxed_in": "r²SCAN+rVV10", "starting_structure": "a calculated one from the Alexandria database"}, "ground_state": {"method": "r²SCAN+rVV10", "program": "dft", "energy_above_hull_meV_per_atom": 5, "magnetic_order": "none"}, "notes_on_the_results": {"notes": ["By Löwdin's projections, Bi's p orbital along the axis of Vzz holds 1.32 electrons, and the two across it 1.31 each on average. These counts move charge from anions to cations, so they compare only between sites with like neighbours, and to about 0.03 electron. In our tests an imbalance of under 0.2 electron followed the gradient poorly.", "At Y1, Y2 and Ge, a coarser mesh of k-points may change the gradient by up to a quarter, or by 0.04 × 10²¹ V/m² where it is small."]}, "run_times": {"this_property": ["r²SCAN+rVV10 single point with electric field gradients, 2 runs (18 atoms, 800 eV cutoff): 51 s (200 k-points) and 92 s (448 k-points) on 16 vCPUs (AMD EPYC).", "r²SCAN+rVV10 single point (18 atoms, 200 k-points): 38 s on 16 vCPUs (AMD EPYC).", "Together these used 48 vCPU-minutes."]}}